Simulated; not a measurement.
{"what": "The passage of one Li atom through monolayer h-BN with a single N vacancy.", "series": ["Metals through monolayer h-BN with a single N vacancy (the metal changes)", "Li through openings in monolayer h-BN (the opening changes)"], "method": "Plane-wave PAW DFT in our DFT code, with a smooth cutoff about 510 eV, Gaussian smearing of 0.01 eV, a dipole correction and a search for lower electronic states at each minimum and top. Structures, and every value that names no other method, are from r²SCAN+rVV10 on Γ alone, at its own lattice constant. The values of HSE06+rVV10, rev-vdW-DF2, RPBE are single points at those structures, and not their own minima or saddles. HSE06's rVV10 has our DFT code's own fitted damping. RPBE has no dispersion. The periodic cell is neutral, with one guest, and the sheet free-standing, with no substrate, metal film or field. Energies are static, with no zero-point or thermal terms, and with collinear spin and no spin–orbit coupling.", "search": "The learned potential PET-MAD-S 1.6 proposed the structures: it dropped the atom on up to ten spots of each face (or of one, where they're alike) and put it at 16 random places in the sheet, all within 2.3 Å of the defect's middle, and relaxed 9 ways through, of which 1 had its minima relaxed in DFT. The minima and tops given here were then relaxed in r²SCAN+rVV10, with every atom free and the cell fixed, the tops by a climbing elastic band. The atom was also dropped into the widest channel in r²SCAN+rVV10 itself. The path is the lowest over all those hops, which may be joined through copies by symmetry. Hops that looked far lower than the highest weren't climbed. No path was tried on which the atom stays behind in place of one of the sheet's, so a lower route may exist.", "lab_check": "The barriers are unchecked, as we found no measured one for a metal's passage through a known opening. Against related measurements, mostly on supported sheets or bulk crystals, r²SCAN+rVV10 missed two of our marks. Taking a top under the free atom's energy plus 0.3 eV as passable, it gave 4 of 5 reported outcomes (3 of them inferred with DFT's help), but not the only one that was blocked, Au at bilayer silica. For K on graphene it gave a binding 46% (0.46 eV) stronger, and a height just over 7% lower, than those on graphite, against marks of 25% and 7%. It met our marks on 6 bond lengths in graphene's holes (1.2% off on average; 4 are EXAFS fits of N-doped carbon powders) and on adatoms' sites and magnetism (5 of 6 right, but not Co's site).", "known_errors": "The search can miss a lower path or minimum. A second one, with other random starts and twice the effort, moved 5 of 58 random cases' barriers by over 0.1 eV: one down by 0.4 eV (53%), and four up by 8 to 14%. Another learned potential led DFT to a barrier over 0.1 eV lower in 2 of 27 (by 4 to 5%), and to such a deeper minimum in 1 of 28 (by 7% of its binding). Cells about twice as large moved 10 barriers by 0.05 eV on average (1.5% of their mean, but 45% of the smallest), and their binding energies by up to 7%, though the cases that depend most on the k-mesh weren't among them. In 4 cases VASP, on the same structures, differed by up to 0.02 eV in the barrier (at most 8%) and up to 0.13 eV in the binding energy (29% of that one).", "definitions": "A minimum counts if the guest has pulled none of the sheet's atoms from its place and lies within 3.1 Å of the defect's axis, or else only where no other was found. A landing is the lowest such one that an atom dropped from that side relaxed into, which can lie within the sheet, or at which the proposed paths stopped at over 0.5 Å from the middle on that side, if the way from there has the same top. A barrier is the path's top over that landing, so it leaves out the energy to get away again afterwards. The binding energy is the free atom's and the empty sheet's, less that of the deepest minimum that counts, which needn't lie on the path. A height is over the sheet's middle plane, as that lies about the atom. The solid metal is bcc Li.", "empty_sheet": {"cell": "B36N35", "unstrained_lattice_constant_A": 2.499, "faces_are_alike": false, "widest_straight_channel_radius_to_the_nuclei_A": 1.39, "buckling_A": 0.49, "cell_moment_muB": {"r²SCAN+rVV10": 1.0, "HSE06+rVV10": 1.0, "rev-vdW-DF2": 1.0, "RPBE": 1.0}, "highest_filled_and_lowest_empty_level_from_the_upper_vacuum_eV": {"r²SCAN+rVV10": [-3.67, -2.22], "HSE06+rVV10": [-3.92, -2.13]}, "about": "This is the lowest form that was found from starts near the plain cut. One whose atoms have hopped to other sites could be lower.", "largest_move_as_the_opening_relaxed_A": 0.35}, "free_atom_moment_muB": {"r²SCAN+rVV10": 1.0, "HSE06+rVV10": 1.0, "rev-vdW-DF2": 1.0, "RPBE": 1.0}, "energies": {"barrier_from_above_eV": {"r²SCAN+rVV10": 2.97, "HSE06+rVV10": 3.06, "rev-vdW-DF2": 3.02, "RPBE": 2.95}, "barrier_from_below_eV": {"r²SCAN+rVV10": 2.97, "HSE06+rVV10": 3.06, "rev-vdW-DF2": 3.01, "RPBE": 2.95}, "binding_energy_eV": {"r²SCAN+rVV10": 1.46, "HSE06+rVV10": 1.5, "rev-vdW-DF2": 1.6, "RPBE": 1.41}, "top_over_the_free_atom_eV": {"r²SCAN+rVV10": 1.51, "HSE06+rVV10": 1.56, "rev-vdW-DF2": 1.42, "RPBE": 1.54}, "deepest_minimum_over_the_solid_metal_eV": {"r²SCAN+rVV10": 0.16}, "top_over_the_solid_metal_eV": {"r²SCAN+rVV10": 3.13}, "deepest_minimum_over_an_adatom_on_the_perfect_sheet_eV": {"r²SCAN+rVV10": -1.32, "HSE06+rVV10": -1.36, "rev-vdW-DF2": -1.42, "RPBE": -1.47}, "top_over_an_adatom_on_the_perfect_sheet_eV": {"r²SCAN+rVV10": 1.65, "HSE06+rVV10": 1.7, "rev-vdW-DF2": 1.59, "RPBE": 1.48}}, "agreement": {"barrier_from_above": "The 4 functionals span 0.11 eV (4% of r²SCAN+rVV10's value), and agree on the sign.", "binding_energy": "The 4 functionals span 0.19 eV (13% of r²SCAN+rVV10's value), and agree on the sign.", "top_over_the_free_atom": "The 4 functionals span 0.14 eV (9% of r²SCAN+rVV10's value), and agree on the sign."}, "rates": {"about": "log₁₀ of the passages a second of an atom at the upper landing, by Arrhenius's law with an assumed, and not calculated, attempt frequency of 10¹³ per second. It leaves out getting away on the far side, and the atom's leaving by easier ways.", "at_100_C": {"r²SCAN+rVV10": -27.1, "HSE06+rVV10": -28.3, "rev-vdW-DF2": -27.8, "RPBE": -26.8, "spread_in_decades": 1.5}, "at_400_C": {"r²SCAN+rVV10": -9.2, "HSE06+rVV10": -9.9, "rev-vdW-DF2": -9.6, "RPBE": -9.1, "spread_in_decades": 0.8}}, "landing_from_above": {"height_A": 1.77, "nearest_neighbours_A": {"N": [2.15, 2.25], "B": [2.18, 2.27, 2.34]}, "guest_hirshfeld_moment_muB": 0.0, "guest_bader_charge_e": 0.89, "largest_move_of_a_sheet_atom_A": 0.44, "cell_moment_muB": {"r²SCAN+rVV10": 0.0, "HSE06+rVV10": 0.0, "rev-vdW-DF2": 0.0, "RPBE": 0.0}, "highest_filled_and_lowest_empty_level_from_the_upper_vacuum_eV": {"r²SCAN+rVV10": [-3.52, -1.28], "HSE06+rVV10": [-3.87, -1.44]}}, "landing_from_below": {"height_A": -1.77, "nearest_neighbours_A": {"N": [2.15, 2.27], "B": [2.19, 2.27, 2.34]}, "guest_hirshfeld_moment_muB": 0.0, "guest_bader_charge_e": 0.89, "largest_move_of_a_sheet_atom_A": 0.21, "cell_moment_muB": {"r²SCAN+rVV10": 0.0, "HSE06+rVV10": 0.0, "rev-vdW-DF2": 0.0, "RPBE": 0.0}, "highest_filled_and_lowest_empty_level_from_the_upper_vacuum_eV": {"r²SCAN+rVV10": [-3.99, -1.76], "HSE06+rVV10": [-4.34, -1.9]}}, "top_of_the_path": {"height_A": -0.55, "nearest_neighbours_A": {"B": [1.8, 2.06, 2.06], "N": [2.06, 2.06]}, "guest_hirshfeld_moment_muB": 0.1, "guest_bader_charge_e": 0.85, "largest_move_of_a_sheet_atom_A": 2.02, "cell_moment_muB": {"r²SCAN+rVV10": 0.0, "HSE06+rVV10": 0.0, "rev-vdW-DF2": 0.0, "RPBE": 0.0}, "highest_filled_and_lowest_empty_level_from_the_upper_vacuum_eV": {"r²SCAN+rVV10": [-3.67, -2.27], "HSE06+rVV10": [-3.98, -2.07]}, "energy_of_bending_the_sheet_alone_eV": 2.89}, "path": {"about": "From above to below, in r²SCAN+rVV10. Energies count from the landing from above, and the images' include the smearing's entropy.", "steps": [{"minimum_eV": 0.0, "height_A": 1.77, "nearest_neighbours_A": {"N": [2.15, 2.25], "B": [2.18, 2.27, 2.34]}}, {"hop": "climbed", "top_eV": 2.97, "images_height_A": [1.77, 2.0, 1.79, 1.36, -0.55, -1.99, -1.97, -1.84, -1.76], "images_eV": [0.0, 0.1, 0.15, 0.91, 2.97, 0.44, 0.06, 0.05, 0.02], "images_cell_moment_muB": [0.0, 0.0, 0.0, 0.0, 0.0, 0.0, 0.0, 0.0, 0.0]}, {"minimum_eV": 0.02, "height_A": -1.76, "nearest_neighbours_A": {"N": [2.16, 2.17], "B": [2.2, 2.23, 2.24]}}, {"hop": "not climbed, as it looked far lower than the highest"}, {"minimum_eV": 0.0, "height_A": -1.77, "nearest_neighbours_A": {"N": [2.15, 2.27], "B": [2.19, 2.27, 2.34]}}], "crosses_this_far_from_the_axis_A": 0.6}, "structures": {"about": "Cartesian positions in Å, from r²SCAN+rVV10, of the guest and of 24 of the sheet's atoms about its way.", "cell": [[14.996, 0.0, 0.0], [-7.498, 12.987, 0.0], [0.0, 0.0, 14.0]], "empty": ["B -1.09 0.70 0.12", "B -2.47 2.87 -0.01", "N -1.21 2.15 -0.03", "B 1.24 -3.60 -0.13", "B 0.00 -1.43 -0.35", "N 1.23 -2.14 -0.17", "B 1.09 0.70 0.12", "N 2.39 0.00 0.14", "B 0.00 2.91 -0.05", "N 1.21 2.15 -0.03", "N 0.00 4.34 -0.08", "B 2.47 -1.44 0.01", "N 3.73 -2.16 0.04", "B 3.68 0.71 0.12", "B 2.47 2.87 -0.01", "N 3.72 2.15 0.07", "N -3.73 -2.16 0.03", "B -3.68 0.71 0.12", "N -2.39 0.00 0.14", "N -3.72 2.15 0.07", "B -1.24 -3.60 -0.13", "N 0.00 -4.33 -0.15", "B -2.47 -1.44 0.00", "N -1.23 -2.14 -0.17"], "landing_from_above": ["Li -0.32 1.68 1.81", "B -1.03 0.48 -0.07", "B -2.44 2.81 -0.13", "N -1.15 2.05 -0.13", "B 1.21 -3.53 -0.21", "B -0.11 -1.28 -0.26", "N 1.18 -2.05 -0.22", "B 1.18 0.72 0.55", "N 2.44 0.01 0.29", "B 0.03 2.88 -0.08", "N 1.24 2.17 0.26", "N 0.01 4.32 -0.14", "B 2.45 -1.40 0.01", "N 3.71 -2.14 -0.03", "B 3.71 0.72 0.23", "B 2.50 2.89 0.18", "N 3.75 2.17 0.24", "N -3.77 -2.18 0.13", "B -3.68 0.69 0.11", "N -2.43 -0.04 0.17", "N -3.70 2.14 -0.02", "B -1.25 -3.59 -0.07", "N -0.01 -4.30 -0.16", "B -2.52 -1.47 0.10", "N -1.27 -2.15 -0.05"], "landing_from_below": ["Li -1.61 -0.55 -1.81", "B -0.93 0.65 0.08", "B -2.44 2.85 -0.11", "N -1.18 2.13 -0.17", "B 1.23 -3.58 -0.23", "B -0.03 -1.39 -0.55", "N 1.21 -2.12 -0.29", "B 1.05 0.74 0.26", "N 2.36 0.01 0.22", "B 0.01 2.92 -0.10", "N 1.22 2.17 0.05", "N 0.00 4.35 -0.13", "B 2.44 -1.42 -0.01", "N 3.71 -2.14 0.03", "B 3.66 0.72 0.21", "B 2.48 2.88 0.07", "N 3.72 2.16 0.16", "N -3.74 -2.17 0.14", "B -3.66 0.71 0.13", "N -2.35 -0.03 0.13", "N -3.70 2.14 0.01", "B -1.25 -3.61 -0.18", "N -0.01 -4.33 -0.24", "B -2.48 -1.46 0.08", "N -1.26 -2.16 -0.26"], "top_of_the_path": ["Li -0.55 0.32 -0.88", "B -1.97 1.14 -1.65", "B -2.53 2.92 -0.30", "N -1.34 2.21 -0.70", "B 1.28 -3.62 0.22", "B 0.17 -1.36 0.07", "N 1.31 -2.18 0.28", "B 1.26 0.54 0.08", "N 2.54 -0.05 0.28", "B -0.07 2.81 -0.36", "N 1.17 2.00 -0.14", "N -0.01 4.27 -0.16", "B 2.58 -1.49 0.33", "N 3.81 -2.20 0.35", "B 3.77 0.70 0.22", "B 2.45 2.80 -0.04", "N 3.73 2.13 0.10", "N -3.70 -2.12 -0.16", "B -3.79 0.74 -0.30", "N -2.58 0.05 -0.71", "N -3.79 2.19 -0.23", "B -1.20 -3.52 -0.04", "N 0.02 -4.29 0.10", "B -2.47 -1.34 -0.36", "N -1.15 -2.01 -0.14"]}, "run_times": ["relaxation with r²SCAN+rVV10 in our DFT code (2 atoms): 4 s on 8 vCPUs (AMD EPYC).", "starting structures, relaxed by the learned potential PET-MAD-S 1.6 (71 atoms): 65 s on 4 vCPUs (AMD EPYC).", "r²SCAN+rVV10 relaxations in our DFT code, with searches for lower electronic states, 22 runs (71 to 72 atoms): 63 to 318 s each on 16 vCPUs (AMD EPYC, Intel Xeon).", "a search for resting places and paths, by the learned potential PET-MAD-S 1.6 (72 atoms): 940 s on 8 vCPUs (AMD EPYC).", "r²SCAN+rVV10 climbing elastic band in our DFT code, with a search for lower electronic states at its top, 2 runs (72 atoms): 482 to 1,860 s each on 16 vCPUs (AMD EPYC).", "single points in our DFT code, with searches for lower electronic states, by r²SCAN+rVV10, rev-vdW-DF2, RPBE, 5 runs (1 to 72 atoms): 37 to 163 s each on 16 vCPUs (AMD EPYC).", "HSE06+rVV10 single point in our DFT code, started from r²SCAN+rVV10's, with searches for lower electronic states, 4 runs (71 to 72 atoms): 20 to 30 s each on one H200.", "single points in our DFT code, with searches for lower electronic states, by r²SCAN+rVV10 (71 atoms): 46 s on 16 vCPUs (AMD EPYC).", "HSE06+rVV10 single point in our DFT code, started from r²SCAN+rVV10's, with searches for lower electronic states (1 atoms): 12 s on one H100.", "r²SCAN+rVV10 relaxation of the solid metal in our DFT code (1 atoms): 8 s on 8 vCPUs (AMD EPYC)."]}